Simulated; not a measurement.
{"formula": "Zr2TiZn2", "space_group": "Cmmm", "property": "magnetic ground state among collinear orders", "method": {"name": "r²SCAN", "program": "dft", "known_error": "On metals with no moment on V to Ni or in an f shell in our tests, it told rightly whether a magnet has a net moment or is an antiferromagnet in 4 of 7, gave moments to 7 of 18 that have no magnetic order, and made weak magnets' moments several times too large. Its competing phases and elements may have used any of our builds. Put on one zero, their energies agreed within 0.13 meV per atom in nine of ten, but about one magnetic run in fifty ended in another state."}, "notes": ["The moments are spins alone, and a site's is that within a sphere whose radius is about 0.4 of its atom's shortest bond.", "r²SCAN can give a metal moments that are too large, or that the real one lacks, and can choose the wrong order."], "caution": "Some of these results are doubtful; see the notes after them.", "structure": {"cell": {"a": 4.123, "b": 13.994, "c": 3.261}, "sites": [["Zr", "4i", 0, 0.1174, 0], ["Ti", "2c", 0.5, 0, 0.5], ["Zn", "4j", 0, 0.2998, 0.5]], "relaxed_in": "r²SCAN", "starting_structure": "a calculated one from the Alexandria database"}, "values": {"magnetic_order": "antiferromagnetic", "kind_of_order_is_decided_in_this_method": true, "net_moment_μB_per_formula_unit": 0.0, "site_moments_μB": {"Ti": [1.2, -1.2]}, "list_of_orders": [{"order": "the ground state's order (spins opposed in all of the Ti–Ti pairs at 3.20 Å, all at 4.16 Å and half at 7.30 Å)", "energy_meV_per_magnetic_atom": -58}, {"order": "spins opposed in all of the Ti–Ti pairs at 3.20 Å, none at 4.16 Å and none at 7.30 Å", "energy_meV_per_magnetic_atom": -15.8}, {"order": "spins opposed in all of the Ti–Ti pairs at 3.20 Å, none at 4.16 Å and all at 7.30 Å", "energy_meV_per_magnetic_atom": -15.3}, {"order": "parallel spins (0.8 μB on Ti)", "energy_meV_per_magnetic_atom": 0}]}, "ground_state": {"method": "r²SCAN", "program": "dft", "energy_above_hull_meV_per_atom": 80}, "notes_on_the_results": {"notes": ["By their coarse meshes of k-points, the list's energies can be several meV off.", "Spins are opposed in all of the Ti–Ti pairs at 3.26 Å and in all at 4.12 Å. The spins form alternating (111) layers, 2.5 Å apart.", "This is the lowest state found from nine collinear starts. The list's distances and energies, per Ti, are from rougher runs with fewer k-points, on the structure relaxed from parallel spins. With the two compared states relaxed and with the full k-points, this state lies 71 meV per Ti below parallel spins. The list leaves out further states, from +5.0 up."]}}